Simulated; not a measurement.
{"formula": "Sr3Y2PuN6", "space_group": "C2/m", "property": "band gap", "method": {"name": "HSE06, without phonons or spin–orbit coupling", "program": "dft", "known_error": "We have no test on such magnets, and in our tests on four magnetic dioxides of actinides HSE06 missed the measured gap by 0.3 eV on average."}, "notes": ["The least direct gap is taken within one spin.", "HSE06's band edges were sought on its k-mesh, at points where the ground state's bands lie at or near their edges, and where its own levels pointed to a narrower gap. So a place that symmetry doesn't fix is usually taken from those bands, and is only rough.", "Spin–orbit coupling, which is left out, splits a partly filled f shell, and may change this gap markedly.", "Coordinates of k are in the reciprocal axes of the conventional cell.", "The remaining notes are on the crystal's structure and ground state.", "A partly filled 5f shell has several states in r²SCAN, and a calculation can end in one that is up to 0.1 eV per atom above the lowest, with another gap and another ranking of the magnetic orders.", "r²SCAN puts the filled 5f levels of plutonium too high and the empty ones too low, so the real gap may be much wider than r²SCAN's.", "r²SCAN can choose the wrong magnetic order, or give one to a crystal that really has none."], "caution": "The crystal's structure or ground state is in some doubt; see the notes after the results.", "structure": {"cell": {"a": 6.129, "b": 10.524, "c": 6.31, "beta": 108.83}, "sites": [["Sr", "2a", 0, 0, 0], ["Sr", "4g", 0, 0.3328, 0], ["Y", "4h", 0, 0.1649, 0.5], ["Pu", "2d", 0, 0.5, 0.5], ["N", "4i", 0.2558, 0, 0.7084], ["N", "8j", 0.2211, 0.348, 0.7039]], "relaxed_in": "r²SCAN", "starting_structure": "a calculated one from the Alexandria database"}, "values": {"band_gap_eV": 1.37, "gap_type": "indirect", "valence_top_at": "near k = (0.58, 0.01, −0.41)", "conduction_bottom_at": "zone-boundary point k = (0, 0, 0.5)", "least_direct_gap_eV": 1.6, "least_direct_gap_at": "zone-boundary point k = (0.5, 0.5, −0.5)", "band_gap_with_spin_orbit_eV": null}, "ground_state": {"method": "r²SCAN", "program": "dft", "energy_above_hull_meV_per_atom": 8, "band_gap_eV": 0.41, "band_gap_with_spin_orbit_eV": 0.32, "magnetic_order": "ferromagnetic"}, "notes_on_the_results": {"notes": ["Both edges belong to the majority spin.", "HSE06 with spin–orbit coupling isn't set up here for magnets. The change that the coupling makes in r²SCAN would leave a gap of 1.29 eV, but what it does to this partly filled shell there needn't hold in HSE06.", "The remaining notes are on the crystal's structure and ground state.", "The ground state's moments on plutonium are the spins alone, without the orbital moments that spin–orbit coupling brings. The real moments on plutonium, and their order, may be quite different, or they may vanish."]}, "run_times": {"this_property": ["HSE06 single point with band energies (12 atoms, 36 k-points, bands at 7 k-points, spin-polarised): 4.2 min on 16 vCPUs (Intel Xeon).", "PBEsol+U single point, 7 runs (12 atoms, 18 k-points, spin-polarised): 12 to 66 s each on 4 vCPUs (Intel Xeon), summing to 4.6 min.", "PBEsol+U search for the lowest filling of the orbitals (12 atoms, 18 k-points, spin-polarised, light settings): 46 s on 4 vCPUs (Intel Xeon).", "HSE06 single point (12 atoms, 36 k-points, spin-polarised): 80 s on 16 vCPUs (AMD EPYC).", "Together these used 1.8 vCPU-hours."]}}